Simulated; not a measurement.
{"formula": "Sc5GeBi4", "space_group": "I4/m", "property": "electric field gradients and quadrupole couplings", "method": {"name": "r²SCAN+rVV10", "program": "dft", "known_error": "In our tests on 74 crystals, 83 quadrupole couplings of various elements lay typically 10% from the measured ones, and within 25% four times in five, though small ones can be far off."}, "notes": ["The gradients are for atoms at rest. Vzz is the tensor's principal value of largest size. A coupling is the size of eQVzz/h, for the isotope's tabulated quadrupole moment Q (Stone, IAEA, INDC(NDS)-0833, 2021, and for Bi arXiv:2503.19488). A site's number counts its element's sites in the structure's order. The gradients are calculated with harder PAW data than usual, which can change the gradients at elements other than Bi by about a tenth.", "Spin–orbit coupling is left out, which can move the gradients at and beside Bi. In our tests it moved some heavy elements' by next to nothing, and Bi's in Bi₂Se₃ by over half."], "caution": "Some of these results are doubtful; see the notes after them.", "structure": {"cell": {"a": 9.307, "c": 5.902}, "sites": [["Sc", "2a", 0, 0, 0], ["Sc", "8h", 0.2207, 0.4027, 0], ["Ge", "2b", 0, 0, 0.5], ["Bi", "8h", 0.0925, 0.6958, 0]], "relaxed_in": "r²SCAN+rVV10", "starting_structure": "a calculated one from the Alexandria database"}, "values": {"sites": {"Sc1": {"Vzz_1e21_V_per_m2": -0.23, "asymmetry": 0.0, "isotope": "45Sc", "quadrupole_coupling_size_MHz": 1.21, "highest_NQR_line_MHz": 0.26}, "Sc2": {"Vzz_1e21_V_per_m2": -0.81, "asymmetry": 0.35, "isotope": "45Sc", "quadrupole_coupling_size_MHz": 4.3, "highest_NQR_line_MHz": 0.91}, "Ge": {"Vzz_1e21_V_per_m2": 4.64, "asymmetry": 0.0, "isotope": "73Ge", "quadrupole_coupling_size_MHz": 22.0, "highest_NQR_line_MHz": 3.67}, "Bi": {"Vzz_1e21_V_per_m2": 5.69, "asymmetry": 0.14, "Vzz_axis": "at right angles to c (towards a neighbouring Sc)", "isotope": "209Bi", "quadrupole_coupling_size_MHz": 58.0, "highest_NQR_line_MHz": 9.66}}}, "ground_state": {"method": "r²SCAN+rVV10", "program": "dft", "energy_above_hull_meV_per_atom": 60, "magnetic_order": "none"}, "notes_on_the_results": {"notes": ["Among the atoms of Bi, Vzz lies along 2 different directions.", "By Löwdin's projections, Bi's p orbital along the axis of Vzz holds 1.33 electrons, and the two across it 1.33 each on average. These counts move charge from anions to cations, so they compare only between sites with like neighbours, and to about 0.03 electron. In our tests an imbalance of under 0.2 electron followed the gradient poorly.", "At Sc1, Sc2 and Ge, a coarser mesh of k-points may change the gradient by up to a quarter, or by 0.04 × 10²¹ V/m² where it is small."]}, "run_times": {"this_property": ["r²SCAN+rVV10 single point with electric field gradients, 2 runs (10 atoms, 800 eV cutoff): 38 s (768 k-points) and 70 s (2,048 k-points) on 16 vCPUs (AMD EPYC).", "r²SCAN+rVV10 single point (10 atoms, 360 k-points): 13 s on 16 vCPUs (AMD EPYC).", "Together these used 32 vCPU-minutes."]}}